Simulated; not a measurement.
{"formula": "InSbS3", "space_group": "Pnma", "property": "point defect", "of": {"defect": "Sb on In's site"}, "method": {"name": "DD-RSH-CAM supercell at one k-point, with the atoms relaxed from where r²SCAN+rVV10 left them after a search in PBEsol, and corrected for its size, with r²SCAN+rVV10's changes of energy in a larger supercell of 120 atoms", "program": "VASP 6.6.1, with our DFT code for the band gap and the permittivities, and pydefect 0.10.1 for the correction", "known_error": "This sort of defect wasn't checked systematically, but donors' levels deeper than 0.1 eV were 0.4 eV from measured ones on average, and anion vacancies' 0.2 eV; those tests had no larger supercell and no relaxation in the hybrid."}, "notes": ["Charges from +2 to 0 were calculated, in a supercell of 60 atoms whose images lie 10.1 Å apart. There, at one mean-value k-point, away from Γ, VASP relaxed 15 defect structures with PBEsol, and then, with r²SCAN+rVV10, the best at each charge that the defect held. A relaxation stops, often at its first step in the second functional, once it is predicted to gain under 4 meV more in the first or 8 meV in the second, and that gain is counted. One that runs out of steps may have up to 50 meV left. The size correction (after Kumagai and Oba) uses a static permittivity of 16 to 37 by axis.", "Only the nearest neighbours are listed, so longer bonds may be left out.", "The remaining notes are on the crystal's structure and ground state.", "The gap in r²SCAN+rVV10 is typically 20 to 30% too narrow, by our tests."], "caution": "Some of these results are doubtful; see the notes after them.", "values": {"host_band_gap_eV": 2.24, "stable_charges": [2, 0], "further_charges_may_be_stable": true, "transition_levels": [{"charges": "+2/0", "above_valence_band_eV": 1.08, "below_conduction_band_eV": 1.15}]}, "structure": {"cell": {"a": 9.325, "b": 3.824, "c": 13.277}, "sites": [["In", "4c", 0.1526, 0.25, 0.0438], ["Sb", "4c", 0.0268, 0.25, 0.6505], ["S", "4c", 0.001, 0.25, 0.8833], ["S", "4c", 0.1587, 0.25, 0.484], ["S", "4c", 0.3094, 0.25, 0.2082]], "relaxed_in": "r²SCAN+rVV10", "starting_structure": "a calculated one from the Materials Project"}, "ground_state": {"method": "r²SCAN+rVV10", "program": "our DFT code", "energy_above_hull_meV_per_atom": 0, "magnetic_order": "none"}, "notes_on_the_results": {"notes": ["VASP then relaxed the perfect cell and three of the defect's structures in DD-RSH-CAM, on the same lattice but without dispersion forces. The perfect cell's atoms moved by up to 0.06 Å, which gained 0.40 eV, and the defect's structures were given the same moves beforehand. The valence-band top is the perfect cell's highest level, moved by r²SCAN's step from its k-point to the true top. The gap of 2.24 eV is DD-RSH-CAM's by our DFT code on r²SCAN's structure, less the 0.04 eV by which relaxing narrowed it at the cell's k-point. These values leave out spin–orbit coupling, which narrows the ground state's gap by 0.03 eV. DD-RSH-CAM's share of exact exchange falls from 100% at short range to 12% at long range, which is the inverse of the crystal's electronic permittivity, and is half way between at 0.4 Å.", "With r²SCAN+rVV10, VASP also relaxed the states that are stable or nearly so in a larger supercell, of 120 atoms whose images lie 14.8 Å apart, and corrected them likewise. That changed their energies by −0.06 eV at +2, +0.02 eV at +1 and +0.01 eV at 0. DD-RSH-CAM wasn't run in that cell, and its energies at those charges are given the same changes.", "As the Fermi level rises through the gap, the defect's charge goes from +2 to 0. (+2/0) lies 1.08 eV above the valence-band top and 1.15 eV below the conduction-band bottom. It takes more than one electron at once, but there the charge +1 lies 0.01 eV higher, so near that a negative U isn't shown. No negative state was found to be stable in the gap.", "Counting from the valence-band top, the study from r²SCAN+rVV10's energies, in HSE06's gap of 2.1 eV, has (+2/+1) at 0.95 eV; (+1/0) at 0.95 eV. That puts (+2/+1) 1.19 eV and (+1/0) 1.18 eV below HSE06's conduction-band bottom.", "At a charge of +2, it has 6 S at 2.44 to 2.59 Å, where In had 6 S at 2.55 to 2.73 Å. At a charge of 0, it has 6 S at 2.53 to 2.93 Å, where In had 6 S at 2.55 to 2.73 Å.", "The defect's own relaxation in DD-RSH-CAM gained 0.05 eV at +2, 0.03 eV at +1 and 0.04 eV at 0.", "The following capture's numbers are only for information, and aren't settled, since one of its two states isn't counted as stable. At a charge of +2 the defect can capture an electron from the conduction-band bottom, which frees 1.14 eV. The atoms then move, by 2.9 amu^½ Å in mass-weighted distance, and give 0.48 eV to phonons, so the emission peaks at 0.66 eV. Of that relaxation, 0.14 eV is the correction for the cell's size, mostly for the ions' polarisation beyond it. The motion and its forces are only those within the cell. By the forces that set off that motion, the phonons' mean energy is 33 meV, and so the Huang–Rhys factor is 15. That makes the band 0.30 eV wide at half its height in the cold, and 0.40 eV at 300 K. The two states' parabolas cross 0.22 eV up, which is the classical barrier to capture without light. Any error in DD-RSH-CAM's gap passes into these energies. This capture is at the level (+2/+1), 1.09 eV above the valence-band top and 1.14 eV below the conduction-band bottom. That isn't among the levels above, since the state at a charge of +1 misses being stable by 0.01 eV where it comes nearest. In that state, with one unpaired electron and 74% of the atoms' spin on one Sb and four S, it has 6 S at 2.48 to 2.77 Å, where In had 6 S at 2.55 to 2.73 Å.", "No run was made at a negative charge, since the search stops where PBEsol shows no level of the defect's own for more electrons, so such a state isn't ruled out.", "The remaining notes are on the crystal's structure and ground state.", "Learned potentials relaxed some other structures of this formula and put them higher, and DFT didn't calculate them, so one may still be lower."]}, "run_times": {"this_property": ["Our DFT code, r²SCAN DFPT permittivity and Born charges with their ground state (20 atoms, 36 k-points, further k-points of its own for the field's response): 55 s on 16 vCPUs (AMD EPYC).", "Our DFT code, RPA@r²SCAN dielectric matrix at one q-point with its ground state (20 atoms, 2 k-points, 1,975 empty bands, 150 eV screening cutoff): 87 s on 16 vCPUs (AMD EPYC).", "Our DFT code, DD-RSH-CAM single point (20 atoms, 24 k-points): 2.7 min on 16 vCPUs (AMD EPYC).", "Our DFT code, DD-RSH-CAM's screened stand-in single point with band energies (20 atoms, 24 k-points, bands at 7 k-points): 4.9 min on 16 vCPUs (AMD EPYC).", "Our DFT code, r²SCAN single point, 2 runs (20 atoms): 11 s (20 k-points) and 27 s (84 k-points) on 4 vCPUs (AMD EPYC).", "Our DFT code, r²SCAN single point with band energies, 2 runs (20 atoms, 20 k-points): 8 s (bands at 24 k-points) and 14 s (bands at 67 k-points) on 16 vCPUs (AMD EPYC).", "Our DFT code, r²SCAN single point with band energies (20 atoms, 48 k-points, bands at 4 k-points): 20 s on 4 vCPUs (AMD EPYC).", "Our DFT code, HSE06 single point with band energies (20 atoms, 24 k-points, bands at 7 k-points): 4.7 min on 16 vCPUs (AMD EPYC).", "Our DFT code, r²SCAN DFPT Γ-point phonons, permittivity and Born charges with their ground state (20 atoms, 36 k-points, further k-points of its own for the field's response): 95 s on 16 vCPUs (AMD EPYC).", "pydefect, finite-size charge corrections, 12 runs: 2 to 3 s each on 4 vCPUs, summing to 27 s.", "Its runs, timed or not, include those on the perfect crystal, and the semilocal search for the defect's structures."]}}